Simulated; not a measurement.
{"formula": "BaTi(BO3)2", "space_group": "R-3", "property": "relaxed structure and formation energy", "method": {"name": "r²SCAN", "program": "dft", "known_error": "On oxides and halides in our tests, it missed measured formation enthalpies by 0.07 eV per atom and volumes by 1% on average. Its competing phases and elements may have used any of our builds. Put on one zero, their energies agreed within 0.13 meV per atom in nine of ten, but about one magnetic run in fifty ended in another state."}, "notes": ["A learned potential took the relaxation's first steps, and DFT finished it. No distortion of lower symmetry was looked for, except any that an order of spins or orbitals brings, so the crystal may be unstable against one.", "The hull is built from a list of measured and predicted phases of these elements, in the same method. Most of those were relaxed by a learned potential and then loosely by DFT, which in a few left the potential's cell as it was.", "In our tests the cohesive energies of 22 transition metals missed by 0.4 eV per atom on average, and a compound carries its elements' errors in proportion.", "Our list of phases has no other structure of this formula, so none was compared.", "The gap in r²SCAN is typically 20 to 30% too narrow, by our tests."], "values": {"formation_energy_eV_per_atom": -3.051, "energy_above_hull_meV_per_atom": 0, "cohesive_energy_eV_per_atom": 6.67, "band_gap_eV": 2.91, "gap_is_direct": false, "least_direct_gap_eV": 2.93, "density_g_per_cm3": 4.18, "volume_Å3_per_atom": 12.04, "magnetic_order": "none", "dimensions_of_bonding": 3, "is_polar": false, "nearest_neighbours_Å": {"B–O": 1.37, "Ti–O": 1.95, "Ba–O": 2.79}, "neighbours": {"Ba": "12 O (6 at 2.79 and 6 at 3.17 Å)", "Ti": "6 O at 1.95 Å [TiO₆ octahedron]", "B": "3 O at 1.37 Å", "O": "1 B at 1.37 Å, 1 Ti at 1.95 Å (B–O–Ti 138°) and 2 Ba at 2.79 and 3.17 Å"}, "shortest_distances_of_other_pairs_Å": {"Ba–B": 3.34, "Ba–Ti": 3.99}, "lowest_mixture_of_other_formulas": [{"formula": "BaB4O7", "space_group": "Pnma", "share_of_atoms": 0.6, "formation_energy_eV_per_atom": -2.807, "structure_is_from": "the Materials Project"}, {"formula": "Ba4Ti13O30", "space_group": "Cmce", "share_of_atoms": 0.261, "formation_energy_eV_per_atom": -3.389, "structure_is_from": "the Materials Project"}, {"formula": "BaTiO3", "space_group": "R3m", "share_of_atoms": 0.139, "formation_energy_eV_per_atom": -3.408, "structure_is_from": "the Materials Project"}], "energy_above_that_mixture_meV_per_atom": -8}, "measured": ["Measured at an unlisted temperature: a = 5.021 Å and c = 16.384 Å (Zhang et al., Materials Research Bulletin, 2003; COD 1100054). The relaxed volume is 0.9% larger. In the measured cell, the relaxed fractional coordinates put every atom within 0.08 Å of its measured place.", "Measured: volume 11.92 Å³/atom (diffraction)."], "structure": {"cell": {"a": 5.039, "c": 16.418}, "sites": [["Ba", "3a", 0, 0, 0], ["Ti", "3b", 0, 0, 0.5], ["B", "6c", 0, 0, 0.2339], ["O", "18f", 0.0239, 0.4671, 0.9035]], "relaxed_in": "r²SCAN", "before_relaxation": {"source": "a measured one from the Crystallography Open Database", "space_group": "R-3", "cell": {"a": 5.021, "c": 16.384}, "sites": [["Ba", "3a", 0, 0, 0], ["Ti", "3b", 0, 0, 0.5], ["B", "6c", 0, 0, 0.2342], ["O", "18f", 0.0201, 0.4806, 0.9032]]}}, "notes_on_the_results": {"notes": ["Through its 12 O, Ba shares edges with 6 Ba, 6 Ti and 6 B. Through its 6 O, Ti shares edges with 6 Ba, and corners with 6 B. Through its 3 O, B shares edges with 3 Ba, and corners with 3 Ti.", "The formation energy is relative to bcc Ba, ω-Ti (lower in r²SCAN than its usual form), α-rhombohedral B and O₂ molecules.", "The relaxed crystal is itself among the listed phases, one from the Materials Project, and the Materials Project or the COD lists a sample in its space group.", "No moments survive from a start with parallel spins.", "The band gap is indirect, from the zone-boundary point k = (0, 0, 1.5) to Γ. The least direct gap lies at the zone-boundary point k = (0, 0, 1.5). Here k is in the reciprocal axes of the conventional cell."]}, "run_times": {"relaxation_and_ground_state": ["r²SCAN single point, 2 runs (10 atoms): 6 s (81 k-points, spin-polarised) and 12 s (400 k-points) on 4 vCPUs (Intel Xeon 6975P-C).", "r²SCAN relaxation (10 atoms, 81 k-points, 6 steps): 7 s on 4 vCPUs (Intel Xeon Platinum 8488C).", "r²SCAN single point with band energies, 2 runs (10 atoms, 81 k-points): 4 s (bands at 14 k-points) and 10 s (bands at 90 k-points) on 4 vCPUs (Intel Xeon 6975P-C).", "Together these used 2.6 vCPU-minutes."]}}